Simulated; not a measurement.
{"formula": "BaAgInTe3", "space_group": "P2_1/m", "property": "dielectric response", "method": {"name": "r²SCAN perturbation theory for the field, and r²SCAN+rVV10 finite displacements for the vibrations, at 0 K", "program": "dft", "known_error": "In our tests against measurements, in r²SCAN, electronic permittivities over 5, in transition metals' compounds, were typically 16% too high (12 crystals), and static ones under 20 in those compounds were 13% off (10, mostly measured at room temperature)."}, "notes": ["In our tests on crystals that have gaps under 1.5 eV and no Pb or Bi, the electronic permittivity was up to 40% off.", "The indices and the reflectance, at normal incidence, hold well below the gap and above the vibrations, and the polarisability is by Clausius and Mossotti's relation. A single permittivity is a mean over directions, and the single index and the reflectance follow from the mean electronic permittivity. The principal indices are listed lowest first, and the birefringence is their spread.", "Tensors have x along a and y in the plane of a and b, and a Born tensor is that of the atom at its site's listed position, with a row for each direction of the field. An element's sites are numbered in the structure's order.", "The listed frequencies are harmonic, at Γ and transverse, with each degenerate set given once. Stability away from Γ wasn't calculated.", "The values leave out spin–orbit coupling.", "The remaining notes are on the crystal's structure and ground state.", "r²SCAN+rVV10 puts Cu's and Ag's filled d levels too high, so such a compound's gap is typically 0.6 to 1.1 eV too narrow, and can close.", "With spin–orbit coupling a gap in r²SCAN+rVV10 is usually too narrow, so it needn't be nearer the real one than the gap without."], "caution": "Some of these results are doubtful; see the notes after them.", "values": {"static_permittivity": 13.2, "electronic_permittivity": 7.99, "ionic_permittivity": 5.22, "refractive_index": 2.83, "principal_refractive_indices": [2.712, 2.88, 2.886], "birefringence": 0.174, "reflectance_below_the_gap": 0.228, "electronic_polarisability_Å3_per_formula_unit": 35.3, "static_permittivity_tensor": [[13.0, 0, 0.1], [0, 13.7, 0], [0.1, 0, 13.0]], "electronic_permittivity_tensor": [[7.78, 0, 0.47], [0, 8.33, 0], [0.47, 0, 7.87]], "born_charges_e": [{"site": "Ag", "mean": 0.99, "tensor": [[0.88, 0, 0.24], [0, 1.17, 0], [0.16, 0, 0.92]]}, {"site": "Ba", "mean": 2.94, "tensor": [[3.01, 0, -0.21], [0, 2.75, 0], [-0.11, 0, 3.05]]}, {"site": "In", "mean": 2.79, "tensor": [[2.49, 0, 0.5], [0, 3.19, 0], [0.46, 0, 2.68]]}, {"site": "Te1", "mean": -2.05, "tensor": [[-2.44, 0, -0.41], [0, -1.43, 0], [-0.3, 0, -2.28]]}, {"site": "Te2", "mean": -2.63, "tensor": [[-1.22, 0, -0.08], [0, -3.74, 0], [-0.26, 0, -2.92]]}, {"site": "Te3", "mean": -2.04, "tensor": [[-2.73, 0, -0.04], [0, -1.94, 0], [0.04, 0, -1.45]]}], "infrared_active_frequencies_cm-1": [35, 39, 45, 51, 66, 71, 86, 91, 106, 113, 121, 125, 129, 172, 177], "permittivity_that_each_adds": [0.0, 0.18, 0.21, 0.02, 0.3, 0.72, 0.3, 0.24, 0.62, 0.31, 0.33, 0.63, 0.91, 0.2, 0.24], "other_optical_frequencies_cm-1": [33, 39, 40, 45, 52, 59, 68, 73, 85, 90, 94, 111, 121, 129, 131, 137, 175, 180], "highest_polar_longitudinal_frequency_cm-1": 187}, "structure": {"cell": {"a": 8.819, "b": 4.626, "c": 10.461, "beta": 98.12}, "sites": [["Ag", "2e", 0.086, 0.25, 0.4691], ["Ba", "2e", 0.3681, 0.25, 0.2303], ["In", "2e", 0.2154, 0.25, 0.805], ["Te", "2e", 0.3929, 0.25, 0.6085], ["Te", "2e", 0.697, 0.25, 0.0396], ["Te", "2e", 0.9113, 0.25, 0.6885]], "relaxed_in": "r²SCAN+rVV10", "starting_structure": "a calculated one from the Alexandria database"}, "ground_state": {"method": "r²SCAN+rVV10", "program": "dft", "energy_above_hull_meV_per_atom": 56, "magnetic_order": "none"}, "notes_on_the_results": {"notes": ["The least direct gap is only 0.66 eV in r²SCAN+rVV10, whose gaps are usually too narrow, so the electronic permittivity and the figures that grow with it may be too large. In our tests r²SCAN's ε∞ was 7% above measurement in GaAs, but 29% in Cu₂O, whose band edge has d states.", "Of the 5.22 that the ions add to the mean permittivity, 0.91 comes from the vibration at 129 cm⁻¹ (kinetic energy 56% Te and 44% In), 0.72 from that at 71 cm⁻¹ (63% Ba, 20% Ag and 14% Te) and 0.63 from that at 125 cm⁻¹ (80% Te). The lowest vibration that adds 0.1 or more is at 39 cm⁻¹ (48% Te and 39% Ag), and adds 0.18. The polar vibrations' mean frequency, weighted by what each adds and taken over inverse squares, is 85 cm⁻¹.", "The lowest optical vibration's kinetic energy is 63% Te, 21% Ba and 14% In, and the highest one's 57% In and 42% Te.", "The structure's symmetry forbids piezoelectricity."]}, "run_times": {"this_property": ["r²SCAN+rVV10 finite-difference Γ-point phonons with their ground state (12 atoms, 96 k-points): 4.1 min on 16 vCPUs (Intel Xeon).", "r²SCAN DFPT permittivity and Born charges with their ground state (12 atoms, 96 k-points, further k-points of its own for the field's response): 3.8 min on 16 vCPUs (Intel Xeon).", "Together these used 2.1 vCPU-hours."]}}